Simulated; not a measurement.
{"formula": "BaSrFe4O8", "space_group": "Cmc2_1", "property": "refractive index and optical absorption", "method": {"name": "r²SCAN+U by independent particles, moved to HSE06's gap, without excitons, local fields, phonons or spin–orbit coupling", "program": "dft", "known_error": "We have no test on magnets, and in our tests on 54 other crystals with direct gaps over 1.2 eV, it missed the refractive index measured below the gap by 3% on average."}, "notes": ["In a magnet one shift for all transitions is crude, and those within an ion's own shell, which colour many such crystals, are missing.", "The onsets share the error of HSE06's gap. In our tests on 44 magnetic insulators of 3d metals, HSE06 missed the measured gap, mostly an edge of absorption, by 0.7 eV on average, and was usually too wide.", "The remaining notes are on the crystal's structure and ground state.", "In our tests on oxides, the gap in r²SCAN with a U missed measured ones by 0.5 eV on average, and was about as often too wide as too narrow.", "r²SCAN+U can choose the wrong magnetic order, or give one to a crystal that really has none."], "structure": {"cell": {"a": 8.167, "b": 18.859, "c": 5.389}, "sites": [["Ba", "4a", 0, 0.1151, 0], ["Sr", "4a", 0, 0.3684, 0.4679], ["Fe", "8b", 0.2159, 0.2094, 0.4721], ["Fe", "8b", 0.2302, 0.0434, 0.4903], ["O", "4a", 0, 0.046, 0.4862], ["O", "4a", 0, 0.2136, 0.3772], ["O", "8b", 0.1988, 0.3738, 0.8323], ["O", "8b", 0.209, 0.4602, 0.3243], ["O", "8b", 0.222, 0.2054, 0.8195]], "relaxed_in": "r²SCAN+U (U = 2.5 eV on Fe)", "starting_structure": "a calculated one from the Alexandria database"}, "values": {"refractive_index_at_long_wavelengths": 1.96, "electronic_permittivity": 3.84, "refractive_index_at_589_nm": 2.02, "birefringence_at_long_wavelengths": 0.005, "birefringence_at_589_nm": 0.006, "abbe_number": 22, "onset_of_direct_absorption_at_1_per_μm_eV": 4.58, "onset_above_band_gap_eV": 0.05, "onset_of_direct_absorption_at_10_per_μm_eV": 4.69, "direct_absorption_at_589_nm_per_μm": 0, "efficiency_of_an_ideal_solar_cell_0.5_μm_thick_by_direct_absorption_percent": 0.0}, "ground_state": {"method": "r²SCAN+U", "program": "dft", "energy_above_hull_meV_per_atom": 13, "magnetic_order": "antiferromagnetic"}, "notes_on_the_results": {"notes": ["Every transition is moved up by 1.07 eV, which makes the least direct gap 4.53 eV, as in HSE06. That is also its band gap.", "The transition across r²SCAN+U's least direct gap is weak: its Kane energy 2|p|²/m is 0.07 eV, as a mean over polarisations (0.07 along a, 0.11 along b and 0.02 along c). Several states lie at each end, and the Kane energy is summed over those at one end. The first transition at that point whose mean Kane energy is 1 eV or more lies 0.66 eV higher.", "The polarisations' onsets lie close together: their spread, from where one reaches 1 per μm to where all do, is 0.03 eV.", "Up to 12 eV, the mean ε₂, smoothed by 0.1 eV, has peaks of 6.7 at 5.3 eV, 2.6 at 8.3 eV and 2.9 at 10.7 eV.", "The remaining notes are on the crystal's structure and ground state.", "The crystal lies 13 meV per atom above another structure of this formula, a measured one (COD 2106662) in space group P-31m."]}, "run_times": {"this_property": ["HSE06 single point with band energies (56 atoms, 8 k-points, bands at 4 k-points, spin-polarised): 1.7 min on 32 vCPUs (AMD EPYC).", "r²SCAN+U single point with independent-particle optics (56 atoms, 48 k-points, 24-point k-mesh for the optics, 557 bands, k·p interpolation between the k-points, spin-polarised): 6.5 min on 16 vCPUs (AMD EPYC).", "r²SCAN+U single point with independent-particle optics (56 atoms, 48 k-points, 1 k-point for the optics, 209 empty bands, spin-polarised): 4.7 min on 16 vCPUs (AMD EPYC).", "Together these used 3.9 vCPU-hours."]}}